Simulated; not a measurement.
{"material": "amorphous SiO₂/largely crystalline HfO₂ with an oxide layer of 50% Ag and 50% Mg", "family": "dipole layers between amorphous silica and largely crystalline hafnia", "design": {"dopant": "Mg", "codopant": "Ag", "share": 50}, "added_cations_1e14_per_cm2": {"Ag": 3.63, "Mg": 3.63}, "method": "Learned potentials made this structure. NEP89 quenched the two films, and PET-MAD relaxed them, and then, with every mass set to 25 u, melted the middle of the stack at 5000 K, held it at 3200 K for 4.5 ps, cooled it to 1400 K in 9 ps and then to 100 K, and relaxed it. r²SCAN at 500 eV (PAW, Γ point, dipole correction) then relaxed it for up to 12 steps, towards 0.12 eV/Å. Atoms tagged 0 stayed where the potentials put them, and those tagged 2 moved as one body. The undoped stacks' and crystalline oxides' values were calculated beforehand in the DFT code, with the same PAW files. A threshold shift is the vacuum step of a blank, which is the same stack with a layer of HfO₂, less this stack's.", "check_against_measurements": "This method missed its check: for six elements, differences between mean shifts were 0.32 V off, where 0.25 was allowed and predicting no change gives 0.44. That supports a large change's direction, and not its size. The other quantities are unchecked. No measured shift was compared for Ag.", "limits": "There is no silicon channel, gate metal or fixed charge, and the layer was put at the interface by hand. The potentials have no explicit long-range electrostatics. PET-MAD's energies favour large dipoles more than r²SCAN's do, so it probably exaggerates differences between layers. The slab's free faces can set its gap. The melt's height is fixed by an assumed volume for each oxide, which the added thickness mostly repeats.", "note": "This is one small glass. Its step scatters from glass to glass by 0.6 to 1.2 V, depending on the layer, so only the mean of many is a prediction. A state's shares are as the DFT code divides it among the atoms, and another division would give other shares.", "zero_of_the_shifts": "The blank only adds HfO₂ to HfO₂, which should shift nothing, yet its vacuum step lies 0.26 ± 0.05 V from that of the stack with no layer, for an unknown cause. So the zero of these shifts is unsure by about that much, and those from the blank were mostly more negative than the measured ones.", "threshold_shift_of_all_cells_V": {"mean": -0.776, "standard_error": 0.081, "cells": 123, "mean_from_the_stack_with_no_layer": -0.506}, "r2SCAN": {"vacuum_step_hafnia_less_silica_eV": -1.801, "slab_gap_eV": 2.427, "highest_filled_state_shares": {"Si": 0.01, "O": 0.35, "Hf": 0.01, "Mg": 0.0, "Ag": 0.62}, "lowest_empty_state_shares": {"Si": 0.01, "O": 0.37, "Hf": 0.09, "Mg": 0.01, "Ag": 0.52}, "threshold_shift_V": 0.006, "largest_force_left_eV_per_angstrom": 0.085, "dopants": {"Ag": {"effective_coordination_number": 2.7, "oxygen_bond_angstrom": 2.234, "share_of_its_oxygens_on_Si": 0.4, "share_of_its_oxygens_on_Hf": 0.7}, "Mg": {"effective_coordination_number": 4.4, "oxygen_bond_angstrom": 2.041, "share_of_its_oxygens_on_Si": 0.4, "share_of_its_oxygens_on_Hf": 0.8}}, "Si_O_Si_bridges": 44, "oxygens_on_one_Si": 8, "O_O_bonds": 0}, "structure_from_the_learned_potentials": {"cell_angstrom": [10.5, 10.5, 28.0], "elements": "Si O O Si O O Si O O O O O O O O O O O Si Si O Si O O O O Si Si O O Si O O Si Si O Si O Si Si O O O O Si Si O O O O O O O Si Si O O O Si Si Si O O Si O O O Si O O O Si O O O O Hf O O O O Hf O O O O Hf O O O O O O Hf O Hf O O Hf O O O O Hf Hf Hf Hf Hf O Hf Hf Hf Hf O Hf Hf Hf O Hf O O O O Hf O Hf O O O O O O O O O O Hf O O Hf O Hf O O Mg Mg O Ag Ag Ag O Ag O O O Mg Mg O", "tags": "00100110100011011001000010011011101100100111100001101101110010010111010111121121111211222212122221221222112121112122112211122111221212221122211211111111111111", "positions_angstrom": [[9.808, 4.388, 6.164], [6.827, 3.411, 7.958], [9.517, 6.593, 12.24], [0.954, 9.727, 6.612], [6.502, 7.398, 5.616], [4.928, 6.747, 10.045], [2.987, 4.486, 9.315], [2.878, 5.903, 8.52], [8.365, 8.017, 9.862], [0.759, 0.532, 5.626], [5.803, 4.938, 6.168], [9.678, 7.114, 7.62], [3.26, 8.435, 12.397], [4.18, 0.729, 11.58], [9.866, 4.404, 7.779], [3.132, 8.368, 9.528], [10.394, 2.343, 13.081], [4.779, 7.23, 7.453], [6.358, 0.833, 6.6], [8.026, 9.528, 10.468], [8.28, 4.0, 5.77], [10.03, 7.358, 6.056], [0.396, 3.266, 5.672], [7.738, 0.859, 7.498], [6.17, 4.553, 10.464], [0.888, 8.255, 5.93], [6.811, 3.658, 6.362], [8.173, 7.493, 12.398], [1.83, 10.039, 11.035], [4.859, 0.7, 7.316], [0.066, 4.171, 9.2], [1.307, 7.314, 11.116], [4.818, 5.688, 12.688], [3.263, 0.778, 7.75], [5.818, 3.459, 9.299], [3.176, 4.68, 10.853], [3.914, 7.117, 8.796], [10.159, 9.804, 7.634], [5.768, 0.908, 11.231], [6.037, 6.415, 6.811], [4.265, 3.652, 8.777], [1.396, 7.324, 13.812], [5.981, 2.037, 10.086], [1.595, 3.763, 8.919], [2.622, 8.394, 13.911], [0.844, 1.93, 6.476], [7.196, 6.24, 7.97], [6.655, 10.052, 5.619], [10.175, 5.834, 5.49], [1.933, 2.185, 11.479], [10.321, 5.608, 9.926], [2.39, 1.992, 7.04], [8.425, 9.091, 12.001], [2.725, 0.897, 10.867], [7.415, 8.677, 6.013], [6.939, 6.754, 11.699], [10.132, 3.123, 10.417], [3.099, 1.04, 9.314], [9.21, 0.554, 8.145], [8.287, 7.394, 8.388], [0.542, 3.02, 11.795], [6.299, 2.237, 5.755], [8.869, 8.301, 5.369], [2.404, 8.505, 10.991], [10.222, 1.77, 7.676], [0.89, 4.701, 12.171], [6.428, 1.224, 12.698], [5.609, 5.895, 11.263], [7.6, 8.695, 7.655], [8.922, 0.172, 9.721], [2.43, 9.941, 7.28], [0.286, 6.093, 11.389], [6.302, 2.755, 18.725], [9.917, 5.21, 18.936], [2.832, 5.371, 19.056], [6.38, 8.924, 22.62], [6.301, 4.089, 17.16], [1.323, 10.116, 17.098], [2.881, 8.927, 22.622], [1.233, 4.875, 17.003], [9.979, 7.747, 18.826], [3.277, 9.096, 16.722], [6.482, 5.23, 15.263], [4.626, 6.521, 20.618], [9.794, 5.115, 15.035], [5.003, 8.095, 17.381], [4.624, 2.523, 22.194], [9.878, 6.485, 22.579], [1.128, 9.246, 20.809], [2.878, 3.672, 22.631], [4.946, 2.723, 16.497], [6.375, 1.23, 22.565], [3.669, 7.767, 15.042], [2.878, 10.361, 21.088], [1.12, 1.276, 20.609], [6.38, 10.362, 21.092], [4.624, 1.271, 20.608], [6.471, 0.194, 18.863], [9.879, 10.365, 21.095], [9.88, 8.929, 22.627], [6.388, 5.644, 18.848], [4.629, 9.244, 20.803], [8.128, 1.274, 20.613], [4.63, 7.777, 22.198], [1.257, 1.292, 18.38], [8.038, 1.512, 18.557], [1.125, 2.523, 22.199], [1.102, 5.913, 15.171], [6.373, 3.672, 22.622], [10.05, 9.07, 17.224], [8.371, 6.512, 18.572], [9.927, 3.645, 17.134], [8.131, 7.778, 22.199], [9.97, 2.536, 18.757], [6.376, 5.112, 21.098], [2.877, 5.113, 21.104], [4.443, 6.579, 18.484], [9.497, 10.105, 15.64], [1.129, 7.78, 22.204], [9.876, 1.233, 22.569], [7.886, 7.616, 13.985], [2.96, 0.143, 18.998], [4.532, 5.253, 16.976], [9.878, 5.115, 21.105], [8.131, 6.524, 20.617], [4.587, 1.418, 18.327], [9.637, 0.002, 18.701], [8.246, 5.072, 17.143], [8.129, 3.998, 20.812], [8.132, 9.246, 20.806], [2.685, 7.78, 18.226], [2.878, 6.484, 22.575], [0.663, 2.167, 16.466], [2.874, 1.23, 22.56], [1.127, 3.999, 20.817], [6.381, 6.482, 22.569], [8.146, 6.225, 15.368], [2.839, 2.522, 18.145], [4.623, 3.995, 20.807], [8.126, 2.526, 22.199], [9.875, 3.674, 22.631], [1.165, 6.441, 18.464], [0.679, 7.378, 16.54], [1.124, 6.526, 20.621], [4.65, 5.931, 14.791], [0.713, 0.56, 15.247], [2.817, 4.874, 14.695], [7.813, 10.152, 14.295], [6.727, 9.508, 16.89], [5.629, 1.676, 14.712], [2.228, 9.776, 14.678], [8.386, 1.941, 12.863], [8.242, 7.687, 16.856], [6.492, 10.064, 10.586], [8.114, 2.602, 16.837], [3.018, 4.878, 12.671], [3.079, 3.875, 16.697], [4.456, 0.157, 16.746]]}, "structure_after_r2SCAN": {"cell_angstrom": [10.5, 10.5, 28.0], "elements": "Si O O Si O O Si O O O O O O O O O O O Si Si O Si O O O O Si Si O O Si O O Si Si O Si O Si Si O O O O Si Si O O O O O O O Si Si O O O Si Si Si O O Si O O O Si O O O Si O O O O Hf O O O O Hf O O O O Hf O O O O O O Hf O Hf O O Hf O O O O Hf Hf Hf Hf Hf O Hf Hf Hf Hf O Hf Hf Hf O Hf O O O O Hf O Hf O O O O O O O O O O Hf O O Hf O Hf O O Mg Mg O Ag Ag Ag O Ag O O O Mg Mg O", "tags": "00100110100011011001000010011011101100100111100001101101110010010111010111121121111211222212122221221222112121112122112211122111221212221122211211111111111111", "positions_angstrom": [[9.808, 4.388, 6.164], [6.827, 3.411, 7.958], [9.612, 6.613, 12.269], [0.954, 9.727, 6.612], [6.502, 7.398, 5.616], [4.943, 6.735, 10.021], [2.981, 4.481, 9.285], [2.878, 5.903, 8.52], [8.445, 8.03, 9.843], [0.759, 0.532, 5.626], [5.803, 4.938, 6.168], [9.678, 7.114, 7.62], [3.48, 8.326, 12.193], [4.236, 0.691, 11.559], [9.866, 4.404, 7.779], [3.149, 8.396, 9.452], [10.452, 2.306, 13.017], [4.779, 7.23, 7.453], [6.358, 0.833, 6.6], [8.056, 9.514, 10.45], [8.28, 4.0, 5.77], [10.03, 7.358, 6.056], [0.396, 3.266, 5.672], [7.738, 0.859, 7.498], [6.213, 4.514, 10.41], [0.888, 8.255, 5.93], [6.811, 3.658, 6.362], [8.208, 7.452, 12.355], [1.89, 10.03, 11.071], [4.859, 0.7, 7.316], [0.089, 4.168, 9.185], [1.312, 7.371, 11.057], [4.953, 5.638, 12.605], [3.263, 0.778, 7.75], [5.815, 3.429, 9.269], [3.138, 4.71, 10.814], [3.914, 7.117, 8.796], [10.159, 9.804, 7.634], [5.807, 0.859, 11.145], [6.037, 6.415, 6.811], [4.265, 3.652, 8.777], [1.962, 6.783, 13.525], [5.974, 1.987, 10.003], [1.604, 3.751, 8.865], [2.989, 8.051, 13.728], [0.844, 1.93, 6.476], [7.196, 6.24, 7.97], [6.655, 10.052, 5.619], [10.175, 5.834, 5.49], [1.997, 2.183, 11.453], [10.372, 5.6, 9.929], [2.39, 1.992, 7.04], [8.431, 9.063, 11.994], [2.776, 0.888, 10.867], [7.415, 8.677, 6.013], [7.056, 6.704, 11.542], [10.18, 3.113, 10.396], [3.117, 1.027, 9.312], [9.21, 0.554, 8.145], [8.287, 7.394, 8.388], [0.607, 3.014, 11.76], [6.299, 2.237, 5.755], [8.869, 8.301, 5.369], [2.462, 8.505, 10.924], [10.222, 1.77, 7.676], [0.919, 4.69, 12.171], [6.532, 1.195, 12.556], [5.694, 5.871, 11.181], [7.6, 8.695, 7.655], [8.939, 0.182, 9.729], [2.43, 9.941, 7.28], [0.361, 6.101, 11.375], [6.572, 2.331, 18.424], [10.147, 4.758, 18.601], [3.079, 4.912, 18.694], [6.627, 8.453, 22.274], [6.554, 3.706, 16.878], [1.52, 9.682, 16.837], [3.129, 8.455, 22.275], [1.415, 4.436, 16.687], [10.239, 7.303, 18.522], [3.524, 8.797, 16.551], [6.735, 4.773, 14.946], [4.873, 6.05, 20.271], [9.955, 4.73, 14.707], [5.244, 7.818, 17.27], [4.872, 2.052, 21.847], [10.125, 6.014, 22.232], [1.375, 8.774, 20.462], [3.125, 3.201, 22.285], [5.094, 2.407, 16.318], [6.623, 0.759, 22.218], [4.07, 7.517, 14.844], [3.126, 9.89, 20.742], [1.368, 0.804, 20.262], [6.627, 9.89, 20.745], [4.871, 0.799, 20.262], [6.702, -0.245, 18.54], [10.126, 9.894, 20.748], [10.127, 8.457, 22.28], [6.63, 5.189, 18.524], [4.876, 8.772, 20.456], [8.376, 0.803, 20.266], [4.877, 7.306, 21.852], [1.464, 0.868, 18.06], [8.258, 1.056, 18.219], [1.373, 2.052, 21.852], [1.281, 5.456, 14.881], [6.62, 3.201, 22.275], [10.248, 8.629, 16.913], [8.618, 6.093, 18.249], [10.122, 3.22, 16.834], [8.378, 7.306, 21.853], [10.173, 2.095, 18.442], [6.624, 4.641, 20.751], [3.124, 4.641, 20.758], [4.676, 6.202, 18.183], [9.722, 9.699, 15.345], [1.376, 7.308, 21.857], [10.123, 0.762, 22.223], [7.842, 7.425, 13.921], [3.249, -0.358, 18.598], [4.812, 4.951, 16.64], [10.125, 4.644, 20.758], [8.379, 6.052, 20.27], [4.829, 1.038, 18.027], [9.865, -0.449, 18.399], [8.483, 4.688, 16.811], [8.376, 3.526, 20.465], [8.379, 8.775, 20.46], [2.894, 7.32, 17.88], [3.126, 6.013, 22.228], [0.878, 1.734, 16.188], [3.121, 0.759, 22.213], [1.374, 3.528, 20.47], [6.628, 6.01, 22.223], [8.339, 5.846, 15.048], [3.04, 2.095, 17.913], [4.871, 3.523, 20.46], [8.374, 2.055, 21.852], [10.123, 3.203, 22.284], [1.395, 5.999, 18.133], [0.861, 6.943, 16.188], [1.371, 6.055, 20.274], [4.907, 5.604, 14.644], [0.94, 0.135, 14.999], [3.045, 4.498, 14.538], [7.984, 10.159, 14.169], [6.94, 9.127, 16.518], [5.68, 1.371, 14.51], [2.421, 9.356, 14.496], [8.443, 1.986, 12.771], [8.467, 7.287, 16.583], [6.506, 10.002, 10.51], [8.322, 2.203, 16.512], [3.096, 5.016, 12.604], [3.311, 3.546, 16.508], [4.738, -0.16, 16.401]]}, "run_times": ["melt and quench of 2 cells with the learned potential PET-MAD, 64 runs (158 atoms): 2,712 to 5,168 s each on 4 vCPUs (AMD EPYC, Intel Xeon).", "r²SCAN relaxation, 124 runs (158 atoms): 103 to 993 s each on 16 vCPUs (AMD EPYC, Intel Xeon).", "HSE06 single point, 3 runs (158 atoms): 887 to 1,082 s each on 16 vCPUs (Intel Xeon)."]}